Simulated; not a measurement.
{"film": "amorphous Ge₂As₃Se₅", "guest": "Cu", "charge": "0", "method": "Plane-wave PAW DFT in our DFT code, at Γ, in fixed periodic cells with one added atom of the guest. Many starts were proposed by a learned potential, and r²SCAN found every structure here, with a cutoff of 330 eV, coarse grids and a held total spin. Energies are single points at those structures, with a free spin and the program's search for lower electronic states, in r²SCAN, r²SCAN+rVV10 and PBEsol at 570 eV, and in HSE06 and DD-PBE0 at 510 eV. (The cutoffs are smooth, and the program's warnings quote their upper ends, 10% higher.) Another method may prefer another site, spin or path than r²SCAN's. DD-PBE0 is PBE0 with 1/ε∞ of exact exchange, here 0.14. A full shell with a wide gap was tested for a magnetic state only in r²SCAN. There is no spin–orbit coupling, and no thermal or zero-point term. A cell's highest filled and lowest empty Kohn–Sham levels are given where they lie at the guest, shifted for its images, which can put them outside the gap.", "cells": "The film is modelled by 6 periodic cells, with no surface, which were chosen from 10 for a low energy and a wide gap. First a learned NEP potential quenched them from the melt at a median rate of about 0.5 K/ps under 0.3 GPa, and the learned PET-MAD-S 1.6 annealed those. r²SCAN, in an earlier build of our DFT code, then aged each by keeping whichever of over 100 local disturbances lowered it, and r²SCAN+rVV10 relaxed it to zero stress. This record uses 2 of them.", "check_against_measurements": "This film and charge haven't been checked. In the method's main check, which it missed, singly charged ions' barriers in SiO₂ and As₂Se₃ were about a quarter too low. Six looser comparisons were from 56% too low to 31% too high, and four disputed or doubtful measurements were missed by factors of 2 to 9.", "known_errors": "Cells' barriers scatter by a median 21% of their mean. A missed chain leaves a barrier too high, and a missed site too low. Searched twice as hard from another seed, 11 barriers under 2.8 eV moved by a mean of 7% (37% at worst). Higher ones are usually too high: 11 moved by a mean of 12% (39% at worst), mostly downwards. The RPA, at r²SCAN's structures, differed from 113 full shells' barriers by a mean of 4%, and VASP's r²SCAN from 14 barriers by 1%. In cells four times as large, 9 barriers at charge +1 moved by a mean of 1.4%, and 3 other saddles weren't found again. Real films have rarer and deeper traps, and other defects, than a few small cells do.", "film_alone": {"atoms_in_a_cell": {"As": 30, "Ge": 20, "Se": 50}, "density_g_per_cm3": 4.48, "r²SCAN_permittivity_at_Γ_as_a_median_of_three_cells": {"static": 9.21, "optical": 6.99}, "gap_at_Γ_eV": {"r²SCAN": 1.32, "r²SCAN+rVV10": 1.31, "PBEsol": 1.06, "HSE06": 1.78, "DD-PBE0": 1.85}, "flaws_summed_over_these_cells": {"As with 4 bonds": 1, "Ge with 3 bonds": 2, "Ge with 2 bonds": 2, "Se with 3 bonds": 3, "Se with 1 bonds": 2}}, "definitions": "A cell's barrier is the highest top on the lowest chain of hops found that takes the guest from its lowest site to a site at least 10 Å away, and counts from the lowest site. The search, in r²SCAN, pulled the guest from the low sites in many directions, ran elastic bands between some of them, converged the saddles that mattered, and relaxed to both sides of each. The other methods were run only at the first site and r²SCAN's one or two highest tops, so they can miss their own highest. It's that atom's own barrier, with no field and no other defect. The charge is the whole cell's, and the barrier has no correction for its images. The film's strain energy is that of its atoms as they stand, with the guest taken away, over the untouched film. Its lasting change compares the last site with the first, each emptied and relaxed. Two of the film's atoms count as bonded up to 0.33 Å over their covalent radii's sum, unless both are Si, Ge, B or P and they share two or more N, O or C neighbours. A bond is listed as broken or made only if their distance also changes by over 0.5 Å, and a metal's contacts with metals, Si or Ge aren't listed.", "this_charge's_mean_energy_over_the_stablest_at_mid-gap_eV": {"r²SCAN": 0.13, "HSE06": 0.26}, "mean_barrier_eV": {"r²SCAN": 0.89, "r²SCAN+rVV10": 0.88, "PBEsol": 0.93, "HSE06": 0.81, "DD-PBE0": 0.82}, "methods_spread_percent_of_r²SCAN's": 13, "methods_agree_on_the_cells'_order": true, "rates": {"about": "log₁₀ of the rate a second of such a move, from each method's mean barrier, with an assumed prefactor of 10¹³ a second, no field, and the film and the charge unchanged. An error of 0.2 eV is 1.5 powers of ten at 400 °C.", "100 °C": {"r²SCAN": 1.0, "r²SCAN+rVV10": 1.1, "PBEsol": 0.4, "HSE06": 2.1, "DD-PBE0": 1.9, "r²SCAN's_slowest_and_fastest_cells": [0.9, 1.0]}, "400 °C": {"r²SCAN": 6.3, "r²SCAN+rVV10": 6.4, "PBEsol": 6.0, "HSE06": 6.9, "DD-PBE0": 6.9, "r²SCAN's_slowest_and_fastest_cells": [6.3, 6.4]}}, "by_cell": {"cell 1": {"search": "190 pulls and 15 bands met 143 sites and 21 converged saddles, in 15,092 force calls, of which the last 4,370 gained little or nothing.", "barrier_eV": {"r²SCAN": 0.89, "r²SCAN+rVV10": 0.87, "PBEsol": 0.96, "HSE06": 0.81, "DD-PBE0": 0.85}, "r²SCAN": {"lowest_site": {"film's_bonds_changed": {"broken": {"As–Se": 1}}, "neighbours_Å": "As 2.35, Se 2.37, Se 2.38, Se 2.42", "guest's_Bader_charge_e": 0.39, "cell's_moment_μB": 1.0, "guest's_Hirshfeld_moment_μB": 0.08, "film's_strain_energy_eV": 0.87, "atoms_within_3.6_Å_of_the_guest_xyz": "As -1.17 -0.98 -1.79; Se 1.47 -1.83 0.35; Se 0.88 2.06 -0.82; Se -1.02 -0.13 2.19"}, "highest_top": {"distance_from_the_lowest_site_Å": 6.2, "film's_bonds_changed_since_then": {"broken": {"As–Se": 1, "Ge–Se": 1}, "made": {"As–Se": 1, "Ge–Se": 1}}, "neighbours_Å": "Se 2.33, As 2.42, Se 2.58", "guest's_Bader_charge_e": 0.41, "cell's_moment_μB": 1.0, "film's_strain_energy_eV": 1.14, "atoms_within_3.6_Å_of_the_guest_xyz": "Se 2.01 -0.76 0.91; As -1.11 1.50 1.53; Se -0.27 -2.12 -1.44; Se 1.23 1.19 -2.65"}, "hops": [{"top_eV": 0.7, "top_is": "the highest point of a pull or a band, as no saddle converged", "neighbours_at_the_top_Å": "Se 2.36, Se 2.40, Se 2.44, Se 2.80, Ge 2.81", "next_site_eV": 0.0, "neighbours_there_Å": "As 2.35, Se 2.38, Se 2.38, Se 2.39", "guest_moves_Å": 0.2, "film's_largest_move_Å": 0.9}, {"top_eV": 0.62, "top_is": "the highest point of a pull or a band, as no saddle converged", "neighbours_at_the_top_Å": "Se 2.35, Se 2.37, Se 2.46, Ge 2.59, As 2.62, Se 2.62", "next_site_eV": 0.41, "neighbours_there_Å": "Se 2.36, Se 2.41, As 2.47, Se 2.54, Se 2.64, Ge 2.64", "guest_moves_Å": 1.6, "film's_largest_move_Å": 0.9}, {"top_eV": 0.75, "neighbours_at_the_top_Å": "Se 2.36, Se 2.41, Se 2.42, Se 2.93, As 3.07", "next_site_eV": 0.43, "neighbours_there_Å": "Se 2.31, Se 2.32, Ge 2.37, Se 2.39", "guest_moves_Å": 4.3, "film's_largest_move_Å": 0.3, "lesser_sites_passed": 3}, {"top_eV": 0.76, "neighbours_at_the_top_Å": "Se 2.37, Se 2.39, Se 2.40, Se 2.78", "next_site_eV": 0.37, "neighbours_there_Å": "Se 2.34, As 2.37, Se 2.42, Se 2.67", "guest_moves_Å": 3.4, "film's_largest_move_Å": 0.5, "lesser_sites_passed": 1}, {"top_eV": 0.89, "neighbours_at_the_top_Å": "Se 2.33, As 2.42, Se 2.58", "next_site_eV": 0.29, "neighbours_there_Å": "Se 2.32, Se 2.34, Se 2.36", "guest_moves_Å": 3.6, "film's_largest_move_Å": 0.9, "lesser_sites_passed": 1}, {"top_eV": 0.79, "neighbours_at_the_top_Å": "Se 2.45, Se 2.46, Ge 2.52, Se 2.63, Ge 2.80, Se 2.81, Se 3.02", "next_site_eV": 0.25, "neighbours_there_Å": "Se 2.41, Se 2.44, Se 2.46, Se 2.51", "guest_moves_Å": 5.1, "film's_largest_move_Å": 0.7, "lesser_sites_passed": 2}], "film's_bonds_changed_at_the_end": {"broken": {"As–Se": 1}, "made": {"As–Se": 1}}, "lasting_change_in_the_film_eV": 0.0}}, "cell 2": {"search": "125 pulls and 11 bands met 98 sites and 13 converged saddles, in 7,729 force calls, of which the last 4,173 gained little or nothing.", "barrier_eV": {"r²SCAN": 0.9, "r²SCAN+rVV10": 0.89, "PBEsol": 0.9, "HSE06": 0.8, "DD-PBE0": 0.78}, "r²SCAN": {"lowest_site": {"film's_bonds_changed": "none", "neighbours_Å": "As 2.34, Se 2.36, Se 2.40, Se 2.42", "guest's_Bader_charge_e": 0.39, "cell's_moment_μB": 1.0, "film's_strain_energy_eV": 0.85, "atoms_within_3.6_Å_of_the_guest_xyz": "As -1.00 -0.20 -2.10; Se 0.07 2.30 0.51; Se -1.42 -1.13 1.57; Se 1.65 -1.74 -0.29; Se 2.10 1.71 -2.05; Ge 2.29 1.83 1.76"}, "highest_top": {"distance_from_the_lowest_site_Å": 7.3, "film's_bonds_changed_since_then": "none", "neighbours_Å": "Se 2.49, As 2.54, As 2.56, As 2.94, Se 3.04", "guest's_Bader_charge_e": 0.42, "cell's_moment_μB": 1.0, "film's_strain_energy_eV": 0.92, "atoms_within_3.6_Å_of_the_guest_xyz": "Se -2.49 -0.03 0.09; As 0.13 -0.37 2.51; As 1.82 0.35 -1.77; As 0.13 2.59 1.38; Se 0.60 -2.97 0.14; Se -1.50 0.80 -3.05"}, "hops": [{"top_eV": 0.76, "neighbours_at_the_top_Å": "Ge 2.39, Se 2.40, Se 2.50, Se 2.61", "next_site_eV": 0.21, "neighbours_there_Å": "Ge 2.32, Se 2.32, Se 2.36, Se 3.10", "guest_moves_Å": 3.6, "film's_largest_move_Å": 0.4, "lesser_sites_passed": 1}, {"top_eV": 0.79, "neighbours_at_the_top_Å": "Ge 2.31, Se 2.45, As 2.57, Se 2.67, Ge 2.79, Ge 2.86, Se 2.98", "next_site_eV": 0.3, "neighbours_there_Å": "As 2.33, Se 2.35, Ge 2.39, Se 2.42", "guest_moves_Å": 3.1, "film's_largest_move_Å": 0.7, "lesser_sites_passed": 2}, {"top_eV": 0.9, "neighbours_at_the_top_Å": "Se 2.49, As 2.54, As 2.56, As 2.94, Se 3.04", "next_site_eV": 0.61, "neighbours_there_Å": "As 2.45, Se 2.46, Se 2.46, As 2.56", "guest_moves_Å": 3.8, "film's_largest_move_Å": 0.5, "lesser_sites_passed": 3}, {"top_eV": 0.78, "neighbours_at_the_top_Å": "As 2.35, Se 2.41, Se 2.49, As 2.99", "next_site_eV": 0.57, "neighbours_there_Å": "As 2.32, Se 2.44, Se 2.48, Se 2.69, Ge 3.07", "guest_moves_Å": 2.2, "film's_largest_move_Å": 0.3, "lesser_sites_passed": 1}, {"top_eV": 0.88, "neighbours_at_the_top_Å": "Se 2.41, Se 2.42, As 2.69, Se 2.71, Se 2.78", "next_site_eV": 0.66, "neighbours_there_Å": "Se 2.30, Se 2.30, Se 2.35", "guest_moves_Å": 2.7, "film's_largest_move_Å": 0.4}], "film's_bonds_changed_at_the_end": "none", "lasting_change_in_the_film_eV": 0.0}}}, "doubts": ["Some of these results are doubtful; see the notes after them."], "notes_on_the_results": {"doubts": ["At the highest top in cell 1, in r²SCAN, r²SCAN+rVV10, PBEsol, HSE06 and DD-PBE0, much of the spin lies in the film, away from the guest.", "At the lowest site in cell 1, the guest binds to or undoes a flaw of the cell's own (Ge with 2 bonds), which may hold some of the charge, and may be rarer in a real film.", "At the lowest site in cell 2, in r²SCAN, r²SCAN+rVV10, PBEsol, HSE06 and DD-PBE0, much of the spin lies in the film, away from the guest.", "At the highest top in cell 2, in r²SCAN, r²SCAN+rVV10, PBEsol, HSE06 and DD-PBE0, much of the spin lies in the film, away from the guest."]}, "run_times": ["further relaxations at one charge, in r²SCAN at the searches' cutoff, in our DFT code, 2 runs (101 atoms): 295 to 299 s each on one H100.", "a stretch of the search for hops, in r²SCAN at the searches' cutoff, in our DFT code, 2 runs (101 atoms): 1,684 to 3,330 s each on one H100.", "bands that could complete a lower chain, in r²SCAN at the searches' cutoff, in our DFT code, 2 runs (101 atoms): 92 s each on one H100.", "single points in r²SCAN, with the search for lower states, in our DFT code, 7 runs (100 to 101 atoms): 382 to 1,626 s each on 8 vCPUs (AMD EPYC, Intel Xeon).", "single points in r²SCAN, then r²SCAN+rVV10, then PBEsol, with the search for lower states, in our DFT code, 6 runs (101 atoms): 466 to 1,168 s each on 8 vCPUs (AMD EPYC, Intel Xeon).", "single points in HSE06, then DD-PBE0, with the search for lower states, in our DFT code, 6 runs (101 atoms): 39 to 53 s each on one H100.", "relaxations of the film with the guest taken out, in r²SCAN at the searches' cutoff, in our DFT code, 2 runs (100 atoms): 1,024 to 2,569 s each on 4 vCPUs (AMD EPYC, Intel Xeon)."]}